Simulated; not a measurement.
{"formula": "Y2Pd3Al9", "space_group": "C2/c", "property": "Bader charges", "method": {"name": "r²SCAN, with Bader's analysis of the density", "program": "our DFT code", "known_error": "In our tests on over 100 crystals, our DFT code's and VASP's mean charges of an element differed by 0.01 e in the median, and by about 0.3 e at most, in perchlorates, where our DFT code's match a calculation with all the electrons."}, "notes": ["Sites are numbered by element in the order of the structure's list, and are given only where an element's atoms differ by 0.05 e or more.", "A Bader charge is not an oxidation state: in a salt it's usually smaller, and in an alloy it also counts how the atoms share the space.", "Our own script averages the atoms' charges, and gives any maximum of the density on a bond between two like atoms of a non-metal or metalloid to those atoms.", "Electrons between the atoms, as in an electride, count as an atom's unless the density has a maximum there."], "structure": {"cell": {"a": 13.266, "b": 7.615, "c": 10.386, "beta": 115.05}, "sites": [["Y", "8f", 0.1696, 0.0841, 0.2499], ["Pd", "4c", 0.25, 0.25, 0], ["Pd", "8f", 0.0859, 0.2415, 0.5002], ["Al", "4e", 0, 0.373, 0.25], ["Al", "8f", 0.0585, 0.0841, 0.9246], ["Al", "8f", 0.1028, 0.3162, 0.7477], ["Al", "8f", 0.1014, 0.4154, 0.0551], ["Al", "8f", 0.2245, 0.4174, 0.4274]], "relaxed_in": "r²SCAN", "starting_structure": "a calculated one from the Alexandria database"}, "values": {"mean_charges_e": {"Y": 1.44, "Pd": -3.46, "Al": 0.83}, "charges_of_unlike_sites_e": {"Pd1": -3.43, "Pd2": -3.48, "Al1": 0.66, "Al2": 0.92, "Al3": 0.63, "Al4": 0.99, "Al5": 0.88}, "mean_basin_volumes_Å3": {"Y": 16.0, "Pd": 31.1, "Al": 12.5}}, "ground_state": {"method": "r²SCAN", "program": "our DFT code", "energy_above_hull_meV_per_atom": 15, "magnetic_order": "none"}, "run_times": {"this_property": ["Our DFT code, r²SCAN single point with Bader charges (28 atoms, 200 k-points, spin-polarised): 3.2 min on 16 vCPUs (AMD EPYC)."]}}